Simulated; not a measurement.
{"formula": "Ba8PdGa2", "space_group": "C2/m", "property": "orbital make-up of the electronic states", "method": {"name": "r²SCAN+rVV10, with Löwdin's projections of the states", "program": "our DFT code", "known_error": "In our tests on 61 crystals, our DFT code and VASP agreed within 0.05 eV on a centre and 1 point on a share nine times in ten, but another choice of orbitals often changes a share by 10 to 60% of itself, and typically moves a centre by 0.1 eV, or by 0.3 for an early metal's d and 0.7 for a metal's p."}, "notes": ["Our DFT code projects the states on free atoms' orbitals, made orthogonal by Löwdin's method, and our own script averages over energy, so counts and shares are approximate.", "A shell's centre is the mean energy of the middle 80% of its filled states, over all its element's atoms, and its marks are the means around their 10% and 90% points. Its count includes its share of the bonds, so a formally empty shell has one too.", "Energies are from the Fermi level, and states are counted down to −12 eV, or −17 for Ba 5p, Ga 4s and Ga 4p. A shell may have gaps between its marks, so its centre is a mean and needn't be a level. Weight in a distant band can pull a mark far out, and the centre too.", "Densities of states are of both spins, and are converged to about 5%, except beside narrow peaks and in dips. Those at the Fermi level are averaged over about 0.1 eV, so beside a steep edge they take in its tail.", "The rest of the states lies in shells that aren't named, such as most elements' outer s, or in no orbital, as between the atoms. Most metals' empty p shells aren't projected on, so their neighbours' counts and shares take in part of that weight.", "The empty d shell of Ba is projected on for the shares, and not for the counts.", "The d shell of Ba is wide enough to take in part of the neighbours' states, so its weight at the Fermi level can be too high.", "These states are calculated without spin–orbit coupling, which would split Ba 5p.", "The remaining notes are on the crystal's structure and ground state.", "r²SCAN+rVV10 can give a metal moments that are too large, or that the real one lacks, and can choose the wrong order."], "caution": "The crystal's structure or ground state is in some doubt; see the notes after the results.", "values": {"filled_shells": {"Ba 5p": {"electrons_per_atom": 6.0, "centre_eV": -14.44, "lower_mark_eV": -14.7, "upper_mark_eV": -14.2}, "Pd 4d": {"electrons_per_atom": 9.7, "centre_eV": -3.2, "lower_mark_eV": -3.3, "upper_mark_eV": -3.1}, "Ga 4s": {"electrons_per_atom": 1.8, "centre_eV": -5.57, "lower_mark_eV": -5.9, "upper_mark_eV": -4.1}, "Ga 4p": {"electrons_per_atom": 3.2, "centre_eV": -0.88, "lower_mark_eV": -3.5, "upper_mark_eV": -0.3}}, "states_at_the_fermi_level_per_eV_per_atom": 0.63, "mean_states_per_eV_per_atom_in_ranges_from_the_fermi_level": {"−1.5 to 0 eV": 0.85, "−0.3 to 0 eV": 0.65, "0 to 0.3 eV": 0.89, "0 to 1.5 eV": 1.45}, "shares_at_the_fermi_level_percent": {"Ba 5d": 63, "Ga 4p": 18, "Ga 4s": 1, "the rest": 17}, "states_at_the_fermi_level_per_eV_per_atom_of_its_element": {"Ba 5d": 0.54, "Pd 4d": 0.027, "Ga 4s": 0.026, "Ga 4p": 0.64}}, "structure": {"cell": {"a": 26.002, "b": 4.503, "c": 9.139, "beta": 90.74}, "sites": [["Ba", "4i", 0.1171, 0, 0.5213], ["Ba", "4i", 0.1214, 0, 0.9941], ["Ba", "4i", 0.2499, 0, 0.2611], ["Ba", "4i", 0.4862, 0, 0.7638], ["Pd", "2a", 0, 0, 0], ["Ga", "4i", 0.3482, 0, 0.7349]], "relaxed_in": "r²SCAN+rVV10", "starting_structure": "a calculated one from the Alexandria database"}, "ground_state": {"method": "r²SCAN+rVV10", "program": "our DFT code", "energy_above_hull_meV_per_atom": 38, "magnetic_order": "ferrimagnetic", "kind_of_order_is_decided_in_this_method": false}, "notes_on_the_results": {"notes": ["Within 1.5 eV of the Fermi level the density of states, per eV and atom and averaged over about 0.1 eV, is highest (1.98) at +1.00 eV. Within 1.5 eV of the Fermi level it is lowest (0.61) at −0.05 eV.", "The remaining notes are on the crystal's structure and ground state.", "The magnetic order is undecided, since a rougher run with opposed spins, which are slight within the atomic spheres, ended near or below parallel spins and wasn't followed up.", "In its magnetic order, a distortion shifts atoms by up to 0.02 Å, which is averaged out in the structure that is given."]}, "run_times": {"this_property": ["Our DFT code, r²SCAN+rVV10 single point with density of states, 2 runs (11 atoms, 256 k-points, 1,800-point k-mesh for the density of states, spin-polarised): 22 to 24 min each on 16 vCPUs (AMD EPYC).", "Our DFT code, r²SCAN+rVV10 single point with density of states, 2 runs (11 atoms, 256 k-points, 1,800-point k-mesh for the density of states, spin-polarised): 12 min each on 32 vCPUs (AMD EPYC).", "Our DFT code, r²SCAN+rVV10 single point with density of states, with its SCF unconverged, 2 runs (11 atoms, 256 k-points, 1,800-point k-mesh for the density of states, spin-polarised): 9.9 to 11 min each on 16 vCPUs (AMD EPYC).", "Together these used 31 vCPU-hours.", "Of these, the runs added for the analysis of the shells (methods run: r²SCAN+rVV10) used 15 vCPU-hours.", "Of these, the runs added for the analysis of the Fermi level (methods run: r²SCAN+rVV10) used 16 vCPU-hours.", "A calculation may also rest on runs that weren't added for it."]}}